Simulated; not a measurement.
{"formula": "Hg3PuO2F6", "space_group": "Cmmm", "property": "effective masses", "method": {"name": "r²SCAN+rVV10 without spin–orbit coupling or phonons, as the bare bands' conductivity masses, averaged over each edge's carriers at 300 K", "program": "The DFT code and BoltzTraP2 26.3.1", "known_error": "We have no test on magnets or on bands as narrow as its electrons', whose masses depend strongly on the functional, and whose real carriers often hop as small polarons."}, "notes": ["A carrier's mass is the harmonic mean over directions.", "The distance to the next band is the least at one k-point, among the states within 0.1 eV of the edge.", "A density-of-states mass is that of one band with both spins which would hold as many carriers.", "The moments are held in their order, which a real crystal may have lost at 300 K. Another order, even of nearly the same energy, can halve or double a heavy mass.", "In reality an actinide's 5f bands are much changed by spin–orbit coupling and by correlation, which are left out, so the figures for any edge that is made of them are only a rough guide.", "The remaining notes are on the crystal's structure and ground state.", "A partly filled 5f shell has several states in r²SCAN, and a calculation can end in one that is up to 0.1 eV per atom above the lowest, with another gap and another ranking of the magnetic orders.", "r²SCAN puts the filled 5f levels of plutonium too high and the empty ones too low, so the real gap may be much wider than r²SCAN's, as it was by 1.5 to 2 eV in our tests of three dioxides.", "With spin–orbit coupling a gap in r²SCAN+rVV10 is usually too narrow, so it needn't be nearer the real one than the gap without.", "r²SCAN+rVV10 can choose the wrong magnetic order, or give one to a crystal that really has none."], "caution": "Some of these results are doubtful; see the notes after them.", "values": {"electron_mass_mₑ": 11, "electron_masses_by_direction_mₑ": {"along c": 5.0, "along b": 24, "along a": 35}, "electron_density_of_states_mass_mₑ": 7.7, "effective_density_of_conduction_states_at_300_K_per_cm3": 5.4e+20, "conduction_bottom_at": "Γ", "distance_to_the_next_conduction_band_of_its_spin_eV": 0.17, "distance_to_the_conduction_bottom_of_the_other_spin_eV": 0.03, "hole_mass_mₑ": 2.8, "hole_masses_by_direction_mₑ": {"along b": 1.9, "along a": 2.1, "along c": 12}, "hole_density_of_states_mass_mₑ": 3.6, "effective_density_of_valence_states_at_300_K_per_cm3": 1.7e+20, "valence_top_at": "Γ", "distance_to_the_next_valence_band_of_its_spin_eV": 0.03, "distance_to_the_valence_top_of_the_other_spin_eV": 0.0}, "structure": {"cell": {"a": 7.302, "b": 12.142, "c": 4.108}, "sites": [["Hg", "2a", 0, 0, 0], ["Hg", "4e", 0.25, 0.25, 0], ["Pu", "2c", 0.5, 0, 0.5], ["O", "4i", 0, 0.1655, 0], ["F", "4i", 0, 0.4028, 0], ["F", "8q", 0.2257, 0.3845, 0.5]], "relaxed_in": "r²SCAN+rVV10", "starting_structure": "a calculated one from the Alexandria database"}, "ground_state": {"method": "r²SCAN+rVV10", "program": "dft", "energy_above_hull_meV_per_atom": 0, "magnetic_order": "ferromagnetic", "kind_of_order_is_decided_in_this_method": false}, "notes_on_the_results": {"notes": ["The gap of these bands, 1.19 eV, is well under HSE06's, 2.51, so their edges may be other states than the real ones, or have other shapes.", "The remaining notes are on the crystal's structure and ground state.", "The crystal's relaxation began in space group C2/m with 12 atoms in the primitive cell, and ended within 0.03 Å of the higher symmetry of space group Cmmm.", "The crystal's strongest bonds, judged by their lengths, formed layers before its relaxation, and now form a three-dimensional network.", "The ground state's moments on plutonium are the spins alone, without the orbital moments that spin–orbit coupling brings. The real moments on plutonium, and their order, may be quite different, or they may vanish.", "The magnetic order is undecided, since the lowest states are too close to rank with confidence."]}, "run_times": {"this_property": ["r²SCAN+rVV10 single point with band energies, 5 runs (12 atoms, 288 k-points, spin-polarised): from 41 s to 2.1 min (both of those: bands at 320 k-points) on 16 vCPUs, summing to 7.2 min.", "BoltzTraP2, band interpolation and Boltzmann transport (12 atoms, 8 bands, 604 irreducible k-points): 12 s on 4 vCPUs (Intel Xeon).", "Together these used 1.9 vCPU-hours."]}}